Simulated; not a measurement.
{"formula": "TaI4", "space_group": "P-1", "property": "orbital make-up of the electronic states", "method": {"name": "r²SCAN+rVV10, with Löwdin's projections of the states", "program": "our DFT code", "known_error": "In our tests on 61 crystals, our DFT code and VASP agreed within 0.05 eV on a centre and 1 point on a share nine times in ten, but another choice of orbitals often changes a share by 10 to 60% of itself, and typically moves a centre by 0.1 eV, or by 0.3 for an early metal's d and 0.7 for a metal's p."}, "notes": ["Our DFT code projects the states on free atoms' orbitals, made orthogonal by Löwdin's method, and our own script averages over energy, so counts and shares are approximate.", "A shell's centre is the mean energy of the middle 80% of its filled states, over all its element's atoms, and its marks are the means around their 10% and 90% points. Its count includes its share of the bonds, so a formally empty shell has one too.", "Energies are from the valence-band top, and states are counted down to −17 eV. A shell may have gaps between its marks, so its centre is a mean and needn't be a level. Weight in a distant band can pull a mark far out, and the centre too.", "The shares of the highest filled and the lowest empty state are means over any states that are degenerate with them. Those within 0.3 eV can differ, since a flatter band nearby can outweigh that state.", "The rest of the states lies in shells that aren't named, such as most elements' outer s, or in no orbital, as between the atoms. Most metals' empty p shells aren't projected on, so their neighbours' counts and shares take in part of that weight.", "These states are calculated without spin–orbit coupling, which would split I 5p and Ta 5d."], "caution": "The crystal's structure or ground state is in some doubt; see the notes after the results.", "structure": {"cell": {"a": 7.082, "b": 10.659, "c": 10.721, "alpha": 79.6, "beta": 90.14, "gamma": 75.43}, "sites": [["Ta", "2i", 0.1133, 0.411, 0.3351], ["Ta", "2i", 0.1869, 0.1731, 0.2211], ["I", "2i", 0.0296, 0.1798, 0.4708], ["I", "2i", 0.081, 0.9555, 0.8352], ["I", "2i", 0.1233, 0.5953, 0.8644], ["I", "2i", 0.2028, 0.6306, 0.2167], ["I", "2i", 0.2465, 0.446, 0.5783], ["I", "2i", 0.3428, 0.2073, -0.0046], ["I", "2i", 0.4271, 0.9286, 0.313], ["I", "2i", 0.4871, 0.2619, 0.3289]], "relaxed_in": "r²SCAN+rVV10", "starting_structure": "a calculated one from the Materials Project"}, "values": {"filled_shells": {"Ta 5d": {"electrons_per_atom": 3.8, "centre_eV": -3.0, "lower_mark_eV": null, "upper_mark_eV": -0.4}, "I 5p": {"electrons_per_atom": 5.1, "centre_eV": -2.6, "lower_mark_eV": -4.6, "upper_mark_eV": -0.9}}, "shares_within_0.3_eV_of_the_valence_band_top_percent": {"Ta 5d": 50, "I 5p": 48, "the rest": 3}, "shares_within_0.3_eV_of_the_conduction_band_bottom_percent": {"Ta 5d": 67, "I 5p": 30, "the rest": 3}, "shares_of_the_highest_filled_state_percent": {"I 5p": 55, "Ta 5d": 42, "the rest": 3}, "shares_of_the_lowest_empty_state_percent": {"Ta 5d": 70, "I 5p": 26, "the rest": 3}}, "ground_state": {"method": "r²SCAN+rVV10", "program": "our DFT code", "energy_above_hull_meV_per_atom": 10, "magnetic_order": "none"}, "notes_on_the_results": {"notes": ["Part of Ta 5d lies far down, among the s bands, which pull its lower mark down to −7.5 eV, so that isn't given as a value.", "The remaining notes are on the crystal's structure and ground state.", "In our tests on crystals of molecules, so narrow a gap in r²SCAN+rVV10 was typically 25 to 40% narrower than HSE06's."]}, "run_times": {"this_property": ["Our DFT code, r²SCAN+rVV10 single point with density of states (20 atoms, 45 k-points, 288-point k-mesh for the density of states): 99 s on 16 vCPUs (AMD EPYC)."]}}